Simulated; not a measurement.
{"formula": "Ca2MnPt4Ge3", "space_group": "P-4m2", "property": "magnetic ground state among collinear orders", "method": {"name": "r²SCAN", "program": "dft", "known_error": "On metals of V to Ni other than oxides and halides in our tests, it told rightly whether a magnet has a net moment or is an antiferromagnet in 82 of 96, made strong magnets' net moments 14% too large on average, and gave moments to 13 of 22 that have no magnetic order. Its competing phases and elements may have used any of our builds. Put on one zero, their energies agreed within 0.13 meV per atom in nine of ten, but about one magnetic run in fifty ended in another state."}, "notes": ["The moments are spins alone, and a site's is that within a sphere whose radius is about 0.4 of its atom's shortest bond.", "The values with spin–orbit coupling rest on a further run, with no atom moved and the spins started along c. All the others leave it out.", "Plain r²SCAN's moments in the antiferromagnetic metals that we tested were about right where the measured ones are large, but 1 to 2 μB too high where those are about 2 μB or less. Plain r²SCAN also gives moments, small or large, to many metals that have no magnetic order."], "caution": "Some of these results are doubtful; see the notes after them.", "structure": {"cell": {"a": 4.227, "c": 10.468}, "sites": [["Ca", "2g", 0, 0.5, 0.2526], ["Mn", "1a", 0, 0, 0], ["Pt", "1c", 0.5, 0.5, 0.5], ["Pt", "1d", 0, 0, 0.5], ["Pt", "2g", 0, 0.5, 0.8636], ["Ge", "1b", 0.5, 0.5, 0], ["Ge", "2g", 0, 0.5, 0.632]], "relaxed_in": "r²SCAN", "starting_structure": "a calculated one from the Alexandria database"}, "values": {"magnetic_order": "antiferromagnetic", "kind_of_order_is_decided_in_this_method": true, "net_moment_μB_per_formula_unit": 0.0, "site_moments_μB": {"Mn": [3.93, -3.93]}, "with_spin_orbit": {"sizes_of_spin_moments_μB": {"Mn": 3.92}}, "without_it_on_the_same_k_points": {"sizes_of_spin_moments_μB": {"Mn": 3.94}}, "list_of_orders": [{"order": "spins opposed in all of the Mn–Mn pairs at 4.15 Å and none at 10.81 Å", "energy_meV_per_magnetic_atom": -63}, {"order": "the ground state's order (spins opposed in all of the Mn–Mn pairs at 4.15 Å and all at 10.81 Å)", "energy_meV_per_magnetic_atom": -59}, {"order": "spins opposed in all of the Mn–Mn pairs at 4.15 Å and half at 10.81 Å", "energy_meV_per_magnetic_atom": -49}, {"order": "parallel spins", "energy_meV_per_magnetic_atom": 0}]}, "ground_state": {"method": "r²SCAN", "program": "dft", "energy_above_hull_meV_per_atom": 26}, "notes_on_the_results": {"notes": ["By their coarse meshes of k-points, the list's energies can be several meV off.", "In a separate calculation of its elastic constants at 0 K, a strain lowered the structure's energy, so it came out mechanically unstable. These values are for it undistorted.", "Spins are opposed in all of the Mn–Mn pairs at 4.23 Å and in none at 5.98 Å. The spins form alternating (111) layers, 2.9 Å apart.", "This is the lowest state found from seven collinear starts. The list's distances and energies, per Mn, are from rougher runs with fewer k-points, on the structure relaxed from parallel spins. With the two compared states relaxed and with the full k-points, this state lies 92 meV per Mn below parallel spins. The order that is lowest in the list was relaxed too, and ended clearly higher. The list leaves out further states, from +0.1 up."]}}